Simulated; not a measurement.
{"formula": "Dy2OS2", "space_group": "P2_1/c", "property": "point defect", "of": {"defect": "F on S's site", "site": ["S", "4e", 0.1801, 0.6344, 0.5754]}, "method": {"name": "HSE06 supercell at one k-point, with the atoms held where r²SCAN left them after a search in PBEsol, and corrected for its size", "program": "VASP 6.6.1, with our DFT code for the band gap and the permittivities, and pydefect 0.10.1 for the correction"}, "notes": ["Charges from +1 to −1 were calculated, in a supercell of 60 atoms whose images lie 9.7 Å apart. There, at one mean-value k-point, away from Γ, VASP relaxed twelve defect structures with PBEsol, and then, with r²SCAN, the best at each charge that the defect held. A relaxation stops, often at its first step in the second functional, once it is predicted to gain under 4 meV more in the first or 8 meV in the second, and that gain is counted. One that runs out of steps may have up to 50 meV left. The size correction (after Kumagai and Oba) uses a static permittivity of 15.8 to 16.8 by axis. Of two sites it is on the one that is lowest at a charge of +1, by 0.09 eV in PBEsol. Its other charges were started only there, and on another site its levels may differ.", "Only the nearest neighbours are listed, so longer bonds may be left out.", "The remaining notes are on the crystal's structure and ground state.", "Dy is calculated as trivalent, with its 4f electrons held in the core, so their moment and levels are left out. Its PAW file is pslibrary's, regenerated with an added f projector that was set by agreement with VASP.", "The gap in r²SCAN is usually too narrow, but the 4f levels that are left out, above all Pr's and Tb's, can really lie inside a wide gap, and make the real one narrower still."], "caution": "Some of these results are doubtful; see the notes after them.", "values": {"host_band_gap_eV": 3.54, "stable_charges": [1, 0], "transition_levels": [{"charges": "+1/0", "above_valence_band_eV": 3.45, "below_conduction_band_eV": 0.09, "kind": "shallow donor"}]}, "structure": {"cell": {"a": 8.256, "b": 6.879, "c": 6.849, "beta": 99.44}, "sites": [["Dy", "4e", 0.0763, 0.1434, 0.3218], ["Dy", "4e", 0.3613, 0.5539, 0.2497], ["O", "4e", 0.1166, 0.0871, 0.6498], ["S", "4e", 0.1801, 0.6344, 0.5754], ["S", "4e", 0.4236, 0.2229, 0.4697]], "relaxed_in": "r²SCAN", "starting_structure": "a measured one from the Crystallography Open Database"}, "ground_state": {"method": "r²SCAN", "program": "our DFT code", "energy_above_hull_meV_per_atom": 9, "magnetic_order_without_4f_moments": "none"}, "notes_on_the_results": {"notes": ["VASP then ran HSE06 on four of the defect's structures and on the perfect cell, with the atoms held. Those are the states that were stable in r²SCAN or might become so, and the hybrid hasn't tested any other charge. The valence-band top is the perfect cell's highest level, moved by r²SCAN's step from its k-point to the true top, and the gap of 3.5 eV is HSE06's by our DFT code. The 4f electrons of Dy are held in the core, so any band edge, level or trapping that they would bring is left out.", "As the Fermi level rises through the gap, the defect's charge goes from +1 to 0. (+1/0) is shallow: no deeper state of its electron was found, and a hydrogen-like model with a calculated band mass of 1.8 free-electron masses binds it by roughly 0.091 eV. No negative state was found to be stable in the gap (though the crossing (+1/−1) lies only 0.10 eV inside the conduction band).", "Counting from the valence-band top, the study from r²SCAN's energies, in the same gap, has (+1/0) shallow, about 0.091 eV from the conduction-band bottom by a hydrogen-like model.", "At a charge of +1, it has 3 Dy at 2.36 to 2.45 Å and 3 O at 2.81 to 3.33 Å, where S had 5 Dy at 2.77 to 3.16 Å and 4 O at 3.21 to 3.34 Å (of which 2 Dy are now 3.77 to 3.89 Å away and 1 O is now 3.95 Å away), and lies 0.8 Å off the site.", "These further numbers aren't settled. Another state at a charge of 0 isn't counted, since some of the charge is in a band. If it is counted, then by HSE06's own states, at +1, 0 and −1, (+1/0) lies 0.19 eV below the conduction-band bottom. The energy of so spread an electron depends on the cell. At its one k-point, the perfect crystal's lowest empty level lies 0.04 eV above the conduction-band bottom, and the electron gains up to 0.11 eV by exchange with itself.", "A shallow level's depth isn't the hybrid's own, since the model takes its mass and permittivity from the study in r²SCAN. HSE06 often makes so wide a gap too narrow, by a few tenths of an eV or, in the widest, by over 2 eV, so levels may lie further from one edge or both than is given, and one just inside the true gap may be missed."], "on_the_method": {"known_error": "Twenty donors' levels were 0.13 eV from measured ones on average, but the eight deeper than 0.1 eV were 0.3 off and the worst 1.2."}}, "run_times": {"this_property": ["Our DFT code, r²SCAN single point (20 atoms, 30 k-points): 12 s on 4 vCPUs (AMD EPYC).", "Our DFT code, HSE06 single point with band energies (20 atoms, 30 k-points, bands at 1 k-point): 2.5 min on 16 vCPUs (AMD EPYC).", "Our DFT code, r²SCAN single point with band energies (20 atoms, 54 k-points, bands at 4 k-points): 19 s on 4 vCPUs (AMD EPYC).", "Our DFT code, r²SCAN DFPT Γ-point phonons, permittivity and Born charges with their ground state (20 atoms, 30 k-points, 288-point k-mesh for the field's response in a reduced basis): 11 min on 16 vCPUs (AMD EPYC).", "pydefect, finite-size charge corrections, 15 runs: 2 to 3 s each on 4 vCPUs, summing to 40 s.", "Its runs, timed or not, include those on the perfect crystal, and the semilocal search for the defect's structures."]}}